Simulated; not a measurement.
{"formula": "C3H5Cl3MnN2", "space_group": "C2/c", "property": "Bader charges", "method": {"name": "r²SCAN+rVV10, with Bader's analysis of the density", "program": "our DFT code", "known_error": "In our tests on over 100 crystals, our DFT code's and VASP's mean charges of an element differed by 0.01 e in the median, and by about 0.3 e at most, in perchlorates, where our DFT code's match a calculation with all the electrons."}, "notes": ["Sites are numbered by element in the order of the structure's list, and are given only where an element's atoms differ by 0.05 e or more.", "A Bader charge is not an oxidation state: in a salt it's usually smaller, and in an alloy it also counts how the atoms share the space.", "Our own script averages the atoms' charges, and gives any maximum of the density on a bond between two like atoms of a non-metal or metalloid to those atoms.", "The remaining notes are on the crystal's structure and ground state.", "Without a U, the gap in r²SCAN+rVV10 of a compound with moments on an open d shell can be several times too narrow.", "r²SCAN+rVV10 can choose the wrong magnetic order, or give one to a crystal that really has none."], "values": {"mean_charges_e": {"Mn": 1.43, "C": 0.31, "N": -0.84, "H": 0.31, "Cl": -0.74}, "charges_of_unlike_sites_e": {"C1": 0.44, "C2": 0.02, "C3": 0.48, "H1": 0.55, "H2": 0.15, "H3": 0.13, "H4": 0.55, "H5": 0.18}, "mean_basin_volumes_Å3": {"Mn": 11.2, "C": 11.0, "N": 12.1, "H": 4.7, "Cl": 29.9}}, "structure": {"cell": {"a": 22.297, "b": 3.705, "c": 20.699, "beta": 121.42}, "sites": [["Mn", "8f", 0.2063, 0.0356, 0.2965], ["C", "8f", 0.0155, 0.3941, 0.4281], ["C", "8f", 0.0835, 0.3112, 0.4858], ["C", "8f", 0.1271, 0.434, 0.461], ["N", "8f", 0.0193, 0.4424, 0.8728], ["N", "8f", 0.0866, 0.4186, 0.8928], ["H", "8f", 0.0201, 0.3345, 0.6781], ["H", "8f", 0.0353, 0.3485, 0.0787], ["H", "8f", 0.1005, 0.1796, 0.539], ["H", "8f", 0.0988, 0.3033, 0.8555], ["H", "8f", 0.1833, 0.4254, 0.4871], ["Cl", "8f", 0.0852, 0.0253, 0.2661], ["Cl", "8f", 0.1745, 0.4677, 0.6934], ["Cl", "8f", 0.2418, 0.4629, 0.8903]], "relaxed_in": "r²SCAN+rVV10", "starting_structure": "a measured one from the Crystallography Open Database"}, "ground_state": {"method": "r²SCAN+rVV10", "program": "our DFT code", "energy_above_hull_meV_per_atom": 192, "magnetic_order": "antiferromagnetic"}, "run_times": {"this_property": ["Our DFT code, r²SCAN+rVV10 single point with Bader charges (112 atoms, 30 k-points, spin-polarised): 6.5 min on 16 vCPUs (AMD EPYC)."]}}